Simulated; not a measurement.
{"formula": "La6RuIn2", "space_group": "P-62m", "property": "electric field gradients and quadrupole couplings", "method": {"name": "r²SCAN", "program": "dft", "known_error": "These runs use the DFT code's usual PAW data, as the ground state did."}, "notes": ["The gradients are for atoms at rest. Vzz is the tensor's principal value of largest size. A coupling is the size of eQVzz/h, for the isotope's tabulated quadrupole moment Q (Stone, IAEA, INDC(NDS)-0833, 2021). A site's number counts its element's sites in the structure's order.", "Spin–orbit coupling is left out, which can move the gradients at and beside In. In our tests it moved some heavy elements' by next to nothing, and Bi's in Bi₂Se₃ by over half."], "caution": "Some of these results are doubtful; see the notes after them.", "values": {"sites": {"La1": {"Vzz_1e21_V_per_m2": 10.1, "asymmetry": 0.11, "isotope": "139La", "quadrupole_coupling_size_MHz": 50.1, "highest_NQR_line_MHz": 10.7}, "La2": {"Vzz_1e21_V_per_m2": 6.41, "asymmetry": 0.51, "isotope": "139La", "quadrupole_coupling_size_MHz": 31.9, "highest_NQR_line_MHz": 6.66}, "Ru": {"Vzz_1e21_V_per_m2": 7.46, "asymmetry": 0.24, "isotope": "101Ru", "quadrupole_coupling_size_MHz": 83.0, "highest_NQR_line_MHz": 24.6}, "In": {"Vzz_1e21_V_per_m2": 14.9, "asymmetry": 0.06, "Vzz_axis": "along c", "isotope": "115In", "quadrupole_coupling_size_MHz": 278, "highest_NQR_line_MHz": 46.4}}}, "structure": {"cell": {"a": 9.088, "c": 4.009}, "sites": [["La", "3f", 0.402, 0, 0], ["La", "3g", 0.7692, 0, 0.5], ["Ru", "1a", 0, 0, 0], ["In", "2d", "1/3", "2/3", 0.5]], "relaxed_in": "r²SCAN", "starting_structure": "a calculated one from the Alexandria database"}, "ground_state": {"method": "r²SCAN", "program": "dft", "energy_above_hull_meV_per_atom": 57, "magnetic_order": "ferromagnetic", "kind_of_order_is_decided_in_this_method": false}, "notes_on_the_results": {"notes": ["At La1, La2 and Ru, a coarser mesh of k-points may change the gradient by up to a quarter, or by 0.04 × 10²¹ V/m² where it is small.", "The gradients are those of the magnetic state, whose order, uneven filling of the orbitals or slight distortion can give a site a gradient or an asymmetry that the structure's symmetry forbids. Where it makes a site's atoms differ, the largest is given. Vzz runs from +9.5 to +10.1 at La1 and from +5.29 to +6.41 at La2. An NQR line leaves out the hyperfine field of that order, which would split it.", "The remaining notes are on the crystal's structure and ground state.", "The magnetic order is undecided, since the lowest states are too close to rank with confidence. DFT often gives a metal weak moments that the real one lacks, so this one's may not be real.", "In its magnetic order, a distortion shifts atoms by up to 0.03 Å, which is averaged out in the structure that is given."]}, "run_times": {"this_property": ["r²SCAN single point with electric field gradients (9 atoms, 1,440 k-points, spin-polarised): 14 min on 16 vCPUs (Intel Xeon).", "r²SCAN single point with electric field gradients on a coarser k-mesh as a check (9 atoms, 660 k-points, spin-polarised): 3.3 min on 16 vCPUs (Intel Xeon).", "Together these used 4.6 vCPU-hours."]}}